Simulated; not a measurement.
{"formula": "Ta4ZnAlC2", "space_group": "P-6m2", "property": "Bader charges", "method": {"name": "r²SCAN, with Bader's analysis of the density", "program": "our DFT code", "known_error": "In our tests on over 100 crystals, our DFT code's and VASP's mean charges of an element differed by 0.01 e in the median, and by about 0.3 e at most, in perchlorates, where our DFT code's match a calculation with all the electrons."}, "notes": ["Sites are numbered by element in the order of the structure's list, and are given only where an element's atoms differ by 0.05 e or more.", "A Bader charge is not an oxidation state: in a salt it's usually smaller, and in an alloy it also counts how the atoms share the space.", "Our own script averages the atoms' charges, and gives any maximum of the density on a bond between two like atoms of a non-metal or metalloid to those atoms.", "Electrons between the atoms, as in an electride, count as an atom's unless the density has a maximum there.", "The values leave out spin–orbit coupling."], "structure": {"cell": {"a": 3.095, "c": 13.777}, "sites": [["Ta", "2g", 0, 0, 0.338], ["Ta", "2h", "1/3", "2/3", 0.1593], ["Zn", "1a", 0, 0, 0], ["Al", "1d", "1/3", "2/3", 0.5], ["C", "2i", "2/3", "1/3", 0.2472]], "relaxed_in": "r²SCAN", "starting_structure": "a calculated one from the Open Quantum Materials Database"}, "values": {"mean_charges_e": {"Ta": 1.2, "Zn": -0.58, "Al": -0.18, "C": -2.02}, "charges_of_unlike_sites_e": {"Ta1": 1.08, "Ta2": 1.32}, "mean_basin_volumes_Å3": {"Ta": 14.5, "Zn": 17.5, "Al": 16.9, "C": 10.9}}, "ground_state": {"method": "r²SCAN", "program": "our DFT code", "energy_above_hull_meV_per_atom": 62, "magnetic_order": "none"}, "run_times": {"this_property": ["Our DFT code, r²SCAN single point with Bader charges (8 atoms, 1,024 k-points): 33 s on 4 vCPUs (AMD EPYC)."]}}